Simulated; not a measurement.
{"formula": "Sc12MgAl3", "space_group": "P4/mmm", "property": "electric field gradients and quadrupole couplings", "method": {"name": "r²SCAN", "program": "dft", "known_error": "In our tests on 74 crystals, none a known magnet or with a U, 83 quadrupole couplings lay typically 10% from the measured ones, but small ones can be far off, and in four salts with nearly degenerate d orbitals Fe's Mössbauer splittings were mostly 1.6 to 3 times too large."}, "notes": ["The gradients are for atoms at rest. Vzz is the tensor's principal value of largest size. A coupling is the size of eQVzz/h, for the isotope's tabulated quadrupole moment Q (Stone, IAEA, INDC(NDS)-0833, 2021). A site's number counts its element's sites in the structure's order.", "The gradients are those of the magnetic state, whose order, uneven filling of the orbitals or slight distortion can give a site a gradient or an asymmetry that the structure's symmetry forbids. Where it makes a site's atoms differ, the largest is given. An NQR line leaves out the hyperfine field of that order, which would split it.", "The remaining notes are on the crystal's structure and ground state.", "r²SCAN can give a metal moments that are too large, or that the real one lacks, and can choose the wrong order."], "caution": "Some of these results are doubtful; see the notes after them.", "values": {"sites": {"Sc1": {"Vzz_1e21_V_per_m2": -0.2, "asymmetry": 0.0, "isotope": "45Sc", "quadrupole_coupling_size_MHz": 1.04, "highest_NQR_line_MHz": 0.224}, "Sc2": {"Vzz_1e21_V_per_m2": -1.06, "asymmetry": 0.0, "isotope": "45Sc", "quadrupole_coupling_size_MHz": 5.64, "highest_NQR_line_MHz": 1.21}, "Sc3": {"Vzz_1e21_V_per_m2": -0.74, "asymmetry": 0.0, "isotope": "45Sc", "quadrupole_coupling_size_MHz": 3.92, "highest_NQR_line_MHz": 0.841}, "Sc4": {"Vzz_1e21_V_per_m2": -0.61, "asymmetry": 0.31, "isotope": "45Sc", "quadrupole_coupling_size_MHz": 3.26, "highest_NQR_line_MHz": 0.692}, "Sc5": {"Vzz_1e21_V_per_m2": -0.76, "asymmetry": 0.02, "isotope": "45Sc", "quadrupole_coupling_size_MHz": 4.05, "highest_NQR_line_MHz": 0.869}, "Mg": {"Vzz_1e21_V_per_m2": -0.34, "asymmetry": 0.0, "isotope": "25Mg", "quadrupole_coupling_size_MHz": 1.62, "highest_NQR_line_MHz": 0.486}, "Al1": {"Vzz_1e21_V_per_m2": 0.0}, "Al2": {"Vzz_1e21_V_per_m2": 0.01}}}, "structure": {"cell": {"a": 4.467, "c": 18.04}, "sites": [["Sc", "1a", 0, 0, 0], ["Sc", "1b", 0, 0, 0.5], ["Sc", "2g", 0, 0, 0.2548], ["Sc", "4i", 0, 0.5, 0.1339], ["Sc", "4i", 0, 0.5, 0.3777], ["Mg", "1c", 0.5, 0.5, 0], ["Al", "1d", 0.5, 0.5, 0.5], ["Al", "2h", 0.5, 0.5, 0.2542]], "relaxed_in": "r²SCAN", "starting_structure": "a calculated one from the Alexandria database"}, "ground_state": {"method": "r²SCAN", "program": "dft", "energy_above_hull_meV_per_atom": 42, "magnetic_order": "ferromagnetic", "kind_of_order_is_decided_in_this_method": false}, "notes_on_the_results": {"notes": ["By Löwdin's projections, Al2's p orbital along the axis of Vzz holds 1.00 electrons, and the two across it 0.99 each on average. These counts move charge from anions to cations, so they compare only between sites with like neighbours, and to about 0.03 electron. In our tests an imbalance of under 0.2 electron followed the gradient poorly.", "At Al1, Vzz is under 0.005 in size, and is counted as zero.", "At Sc1, Sc2, Sc3, Sc4, Sc5 and Mg, a coarser mesh of k-points may change the gradient by up to a quarter, or by 0.04 × 10²¹ V/m² where it is small.", "At Al2 the asymmetry comes out as 0.00, with Vzz along c, and 27Al's coupling and highest NQR line as 0.034 and 0.01 MHz. Only Vzz is given as a value, and it shows only that the gradient is near zero, since in a metal so small a one may be mostly the k-mesh's noise.", "The remaining notes are on the crystal's structure and ground state.", "The magnetic order is undecided, since the lowest states are too close to rank with confidence."]}, "run_times": {"this_property": ["r²SCAN single point with electric field gradients, 2 runs (16 atoms, spin-polarised): 39 s (256 k-points) and 47 s (512 k-points) on 16 vCPUs.", "r²SCAN single point (16 atoms, 676 k-points, spin-polarised): 71 s on 16 vCPUs (AMD EPYC).", "Together these used 42 vCPU-minutes."]}}